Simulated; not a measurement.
{"material": "amorphous Si₇₂Ca₂₈ oxynitride with 17% N", "nominal_atomic_percent": {"Ca": 10.83, "N": 10.42, "O": 50.89, "Si": 27.85}, "how_its_cells_were_made": "The learned potential PET-MAD-S 1.6 cooled 6 melts of about 97 atoms (starting temperature 3900 to 4300 K) at 86 to 94 K/ps, with its pressure corrected to DFT's, to 45% of their starting temperature, and then to 300 K in a few ps. VASP, in r²SCAN+rVV10 without spin, then relaxed each glass's atoms and volume at 0 K. Springs kept the hot anions from pairing. So fast a quench leaves more disorder than a real glass has, and the composition may really crystallise or unmix.", "cell": "Number 2 of 6. One cell's values scatter about the glass's.", "atoms_in_the_cell": {"Ca": 10, "N": 10, "O": 49, "Si": 27}, "structure": {"method": "A learned potential's quench, last relaxed in r²SCAN+rVV10 by our DFT code.", "cubic_cell_side_angstrom": 10.981, "positions_angstrom": {"Ca": [[9.82, 1.43, 10.58], [1.12, 9.45, 10.91], [4.47, 0.83, 6.12], [6.91, 7.46, 9.9], [5.24, 0.98, 9.31], [2.05, 3.84, 4.8], [10.25, 8.1, 8.52], [9.65, 4.81, 10.95], [8.71, 7.03, 3.08], [5.49, 6.36, 4.74]], "N": [[3.27, 4.39, 9.5], [9.35, 0.4, 8.5], [5.62, 8.06, 7.17], [5.16, 9.05, 9.88], [7.95, 8.3, 1.15], [3.17, 7.99, 8.17], [8.12, 8.79, 8.26], [4.53, 4.73, 1.22], [0.96, 5.73, 10.81], [6.45, 8.14, 3.53]], "O": [[9.36, 1.86, 6.1], [5.22, 10.29, 4.91], [0.8, 2.41, 3.36], [3.19, 8.87, 1.01], [10.03, 8.97, 10.59], [1.33, 7.54, 1.9], [4.0, 5.37, 7.12], [9.19, 10.79, 1.35], [7.32, 10.73, 3.41], [1.17, 0.72, 0.15], [3.78, 0.13, 0.03], [0.56, 1.5, 7.47], [7.03, 5.18, 0.08], [9.44, 1.29, 3.4], [8.28, 3.14, 9.98], [7.72, 6.68, 6.54], [0.62, 3.71, 9.04], [6.82, 4.91, 8.5], [1.9, 5.01, 2.35], [9.66, 3.71, 4.14], [10.3, 5.89, 1.95], [0.09, 3.83, 6.32], [4.76, 2.68, 7.72], [9.17, 5.98, 8.72], [5.56, 3.2, 10.27], [3.77, 6.79, 2.71], [1.58, 5.92, 8.08], [6.61, 0.12, 7.98], [0.89, 10.81, 3.97], [3.96, 4.61, 3.98], [0.42, 8.35, 4.9], [2.4, 3.38, 7.12], [9.98, 3.01, 1.42], [5.69, 7.13, 1.01], [1.08, 9.61, 8.66], [2.73, 1.66, 4.85], [2.67, 0.8, 2.32], [10.37, 10.44, 6.13], [8.52, 4.31, 6.53], [7.61, 9.19, 5.6], [5.56, 9.72, 1.48], [3.18, 2.56, 0.42], [7.77, 10.45, 10.32], [2.51, 6.95, 5.74], [9.62, 9.6, 3.63], [2.76, 8.81, 3.74], [6.8, 5.48, 2.79], [2.23, 9.6, 6.18], [3.78, 10.39, 8.01]], "Si": [[10.18, 2.65, 2.95], [6.54, 9.61, 4.4], [4.69, 8.84, 8.29], [3.78, 3.9, 7.89], [2.81, 8.02, 2.34], [6.96, 4.0, 9.87], [8.72, 9.53, 0.34], [9.58, 3.4, 5.74], [2.6, 1.08, 0.73], [7.25, 8.3, 6.92], [0.87, 3.06, 7.56], [6.06, 5.58, 1.39], [2.89, 6.58, 7.33], [4.49, 9.63, 0.28], [1.62, 5.01, 9.49], [10.09, 0.76, 7.1], [1.82, 1.12, 3.67], [2.04, 8.4, 5.13], [4.1, 3.77, 10.87], [6.42, 8.38, 1.87], [7.94, 10.46, 8.63], [8.13, 5.48, 7.6], [3.53, 5.17, 2.55], [10.79, 9.87, 4.7], [2.39, 9.48, 7.8], [0.84, 6.0, 1.47], [8.82, 10.87, 2.93]]}}, "density": {"method": "The volume that VASP's r²SCAN+rVV10 gave after the learned potential's quench.", "known_error": "It was 4% from the measured density (root mean square) in 45 oxide glasses and dense films.", "g_per_cm3": 2.61}, "thermal_conductivity": {"method": "Calculated by the harmonic theory of Allen and Feldman, in r²SCAN+rVV10 without spin, by our plane-wave PAW DFT code. That relaxed the cell's atoms again at its volume, to 0.003 eV/Å, and found its force constants by perturbation theory, at 500 eV and Γ. They were interpolated to 4×4×4 wavevectors, with the long-ranged forces of the Born charges. A mode's diffusivity sums its couplings to the others by the heat flux, and we gave that sum's delta function a Gaussian's standard deviation of 1.5 meV, which is four spacings of the lower half of the modes. The modes have Bose–Einstein statistics, and the structure is frozen at every temperature. Anharmonicity, the long free paths of sound waves, any electrons' heat and a film's interfaces are left out.", "known_error": "It usually reads low, and it failed its check on films. For about 55 bulk oxide glasses at room temperature, it gave a median 0.8 of the measured value, and 0.65 to 1.1 for eight in ten. About a quarter of those were measured as diffusivities, which we multiplied by our own heat capacities. For 19 oxide and nitride films the median was 0.8 too, but that range was 0.5 to 1.6, and it predicted the changes between one laboratory's films no better than assuming none. In–Zn and In–Ga–Zn oxides read 0.45 to 0.75, and no oxide of Hf or Zr could be checked. Other temperatures are nearly unchecked, and the cold values can be much lower still, as Si₃N₄'s was at 100 K.", "at_300_k_w_per_m_k": 0.872, "along_x_y_and_z_at_300_k_w_per_m_k": [0.765, 0.786, 1.06], "by_temperature_w_per_m_k": {"100 K": 0.435, "150 K": 0.608, "200 K": 0.726, "250 K": 0.81, "300 K": 0.872, "400 K": 0.957, "500 K": 1.01, "600 K": 1.04}}, "dielectric_response": {"method": "Perturbation theory in r²SCAN+rVV10 by our DFT code, on a shifted 2×2×2 mesh, with the ions' part from the harmonic modes at Γ. One soft mode can dominate that part in a cell.", "known_error": "These weren't themselves checked against measurements. In 356 oxide cells both constants were a median 2% above those of a method in VASP, whose static constant erred by about 25% against measured oxides. That one was 1.6 to 1.8 times too high for five of nine films with much La or Zr, and only 0.4 to 0.6 of the four highest measured constants, those of Nb₂O₅, SrTa₂O₆, LaLuO₃ and a bismuth borate.", "electronic_dielectric_constant": 2.67, "static_dielectric_constant": 7.82, "mean_born_charges_e": {"Ca": 2.36, "N": -2.11, "O": -1.76, "Si": 3.11}}, "run_times": ["r²SCAN+rVV10 relaxation, perturbation theory with a field and Allen–Feldman sums in our DFT code (96 atoms): 349 s on 16 vCPUs (AMD EPYC)."]}